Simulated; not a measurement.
{"formula": "Cs3CeAc2Te6", "space_group": "C2/m", "property": "refractive index and optical absorption", "method": {"name": "r²SCAN+rVV10 by independent particles, moved to HSE06's gap, without excitons, local fields, phonons or spin–orbit coupling", "program": "dft", "known_error": "We have no test on magnets, and in our tests on 54 other crystals with direct gaps over 1.2 eV, it missed the refractive index measured below the gap by 3% on average."}, "notes": ["Spin–orbit coupling, which is left out, splits a partly filled f shell, and may change the gap and this spectrum markedly.", "The onsets share the error of HSE06's gap. We have no test on such magnets, and in our tests on 44 magnetic insulators of 3d metals HSE06 missed the measured gap by 0.7 eV on average.", "Coordinates of k are in the reciprocal axes of the conventional cell.", "The remaining notes are on the crystal's structure and ground state.", "r²SCAN leaves the 4f electron of trivalent Ce at the Fermi level, which can make an insulator a metal. A partly filled 4f shell has several states in r²SCAN, and a calculation can end in one that is up to 0.1 eV per atom above the lowest.", "r²SCAN+rVV10 can choose the wrong magnetic order, or give one to a crystal that really has none."], "caution": "Some of these results are doubtful; see the notes after them.", "values": {"refractive_index_at_long_wavelengths": 2.17, "electronic_permittivity": 4.7, "refractive_index_at_589_nm": 2.27, "refractive_index_at_589_nm_by_polarisation": {"perpendicular to the ab plane": 2.2, "along a": 2.3, "along b": 2.3}, "birefringence_at_long_wavelengths": 0.074, "birefringence_at_589_nm": 0.096, "abbe_number": null, "onset_of_direct_absorption_at_1_per_μm_eV": 3.69, "onset_above_band_gap_eV": 1.3, "onset_of_direct_absorption_at_10_per_μm_eV": 4.1, "direct_absorption_at_589_nm_per_μm": 0, "efficiency_of_an_ideal_solar_cell_0.5_μm_thick_by_direct_absorption_percent": 1.2}, "structure": {"cell": {"a": 8.329, "b": 14.426, "c": 9.297, "beta": 107.39}, "sites": [["Cs", "2a", 0, 0, 0], ["Cs", "4g", 0, 0.3307, 0], ["Ce", "2d", 0, 0.5, 0.5], ["Ac", "4h", 0, 0.1664, 0.5], ["Te", "4i", 0.244, 0, 0.7029], ["Te", "8j", 0.2291, 0.338, 0.7017]], "relaxed_in": "r²SCAN+rVV10", "starting_structure": "a calculated one from the Alexandria database"}, "ground_state": {"method": "r²SCAN+rVV10", "program": "dft", "energy_above_hull_meV_per_atom": 3, "magnetic_order": "ferromagnetic", "kind_of_order_is_decided_in_this_method": false}, "notes_on_the_results": {"notes": ["Every transition is moved up by 1.61 eV, which makes the least direct gap 2.69 eV, as in HSE06. The band gap in HSE06 is 2.39 eV, and without a phonon or the flip of a spin nothing is absorbed between the two.", "The transition across r²SCAN+rVV10's least direct gap, at the zone-boundary point k = (0, 1, 0.5), is forbidden or nearly so: its Kane energy 2|p|²/m is under 0.01 eV. The first transition at that point whose mean Kane energy is 1 eV or more lies 1.89 eV higher.", "Direct absorption that is under 1 per μm, but can still matter in a thick piece, begins at the least direct gap of 2.69 eV.", "The polarisations' onsets lie close together: their spread, from where one reaches 1 per μm to where all do, is 0.06 eV.", "Up to 10 eV, the mean ε₂, smoothed by 0.1 eV, has peaks of 6.3 at 4.8 eV and 8.3 at 7.3 eV.", "The mean index rises by 0.0820 from 656 to 486 nm, for an Abbe number of 15.5, which doesn't count, since the crystal absorbs at or near those wavelengths.", "Sunlight (AM1.5G) offers 7.6 mA/cm² above the band gap of 2.39 eV, of which a film 500 nm thick on a mirror, with no reflection at its front, absorbs 0.6 by direct transitions. With only the radiative loss of a perfect absorber with that gap, a film's efficiency would be 1.2%. That is as uncertain as the absorption near the edge.", "The shift exceeds the gap that it corrects, so the strength of the absorption near the edge is uncertain. Where that absorption is strong, the index is uncertain too, even at long wavelengths. In a magnet one shift for all transitions is crude, and those within an ion's own shell, which colour many such crystals, are missing. If p, d or f levels of Te form a band edge, spin–orbit coupling mixes them, which can brighten a weak or forbidden transition, though not one that parity forbids. r²SCAN+rVV10 misplaces the f levels of Ce, so the transitions from or to them are unreliable.", "The remaining notes are on the crystal's structure and ground state.", "The magnetic order is undecided, since the lowest states are too close to rank with confidence. The spins lie 8.3 Å or more apart and hardly couple, so they would be paramagnetic at all but the lowest temperatures.", "Beside the open 4f shell of trivalent Ce, the gap in r²SCAN+rVV10 usually opens at the 4f levels, and one of this size was typically a third of HSE06's in our tests."]}, "run_times": {"this_property": ["HSE06 single point with band energies, with its SCF unconverged, 2 runs (12 atoms, 8 k-points, bands at 4 k-points, spin-polarised): 79 s to 2.3 min each on 32 vCPUs (Intel Xeon).", "PBEsol+U single point, 2 runs (12 atoms, 5 k-points, spin-polarised): 25 s to 1.7 min each on 4 vCPUs (Intel Xeon).", "PBEsol+U search for the lowest filling of the orbitals (12 atoms, 5 k-points, spin-polarised, light settings): 63 s on 4 vCPUs (Intel Xeon).", "HSE06 single point with band energies (12 atoms, 8 k-points, bands at 4 k-points, spin-polarised): 4.6 min on 32 vCPUs (Intel Xeon).", "r²SCAN+rVV10 single point with independent-particle optics, 2 runs (12 atoms, 96 k-points, spin-polarised): 2.2 min (1 k-point for the optics, 59 empty bands) and 28 min (124 empty bands, k·p interpolation between the k-points) on 16 vCPUs (Intel Xeon).", "Together these used 13 vCPU-hours."]}}